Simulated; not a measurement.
{"formula": "CoAuSe2", "space_group": "P2_1/m", "property": "plasma frequency and Fermi velocity", "method": {"name": "r²SCAN", "program": "The DFT code and BoltzTraP2 26.3.1", "known_error": "In our tests on 28 metals, its plasma frequencies missed the measured ones by 13% in the median and were mostly too high, most of all in the magnets Fe and FeSn, at 1.7 and 2.6 times the measured."}, "notes": ["BoltzTraP2 interpolated the bands from 932 irreducible k-points. The sums over the Fermi surface are at 300 K, without spin–orbit coupling. The plasma frequency is Drude's, unscreened. All electrons are taken to have one mean free path λ, which isn't calculated. Correlations that make electrons heavier are left out."], "caution": "Some of these results are doubtful; see the notes after them.", "structure": {"cell": {"a": 6.133, "b": 3.54, "c": 7.55, "beta": 105.71}, "sites": [["Co", "2e", 0.2496, 0.25, 0.0026], ["Au", "2e", 0.7719, 0.25, 0.4989], ["Se", "2e", 0.6409, 0.25, 0.1645], ["Se", "2e", 0.8639, 0.25, 0.8334]], "relaxed_in": "r²SCAN", "starting_structure": "a calculated one from the Alexandria database"}, "values": {"plasma_frequency_eV": 0.36, "rms_fermi_velocity_1e5_m_per_s": 1.7, "resistivity_times_mean_free_path_1e-16_ohm_m2": 699, "lowest_plasma_frequency_eV": 0.32, "highest_plasma_frequency_eV": 0.41, "resistivity_times_mean_free_path_along_best_axis_1e-16_ohm_m2": 572, "resistivity_times_mean_free_path_along_worst_axis_1e-16_ohm_m2": 827}, "ground_state": {"method": "r²SCAN", "program": "dft", "energy_above_hull_meV_per_atom": 0, "magnetic_order": "none"}, "notes_on_the_results": {"notes": ["The plasma frequency is 0.41 eV normal to the ab plane, 0.34 along b and 0.32 along a, with a root mean square of 0.36. On their own k-mesh, these sums have 0.034 states per eV and atom at the Fermi level.", "The resistivity times λ is 572 × 10⁻¹⁶ Ω m² at 3° from the normal to the ab plane, 749 along b and 827 at 3° from a, with a harmonic mean of 699.", "In this method it has few carriers, whose number rests on a slight overlap of the bands, so these figures are only rough.", "The remaining notes are on the crystal's structure and ground state.", "The ground state's bands, in r²SCAN, touch or overlap only slightly, and that functional can close a real gap.", "Spin–orbit coupling takes the ground state's density of states at the Fermi level from 0.05 to 0.09 per eV per atom."]}, "run_times": {"this_property": ["r²SCAN single point with band energies, 5 runs (8 atoms, 280 k-points): from 13 s (bands at 130 k-points) to 18 s (bands at 320 k-points) on 16 vCPUs (Intel Xeon), summing to 80 s.", "BoltzTraP2, band interpolation and Boltzmann transport, 3 runs (8 atoms, 4 bands): from 3 s (130 irreducible k-points) to 5 s (932 irreducible k-points) on 4 vCPUs (Intel Xeon), summing to 12 s.", "Together these used 22 vCPU-minutes."]}}